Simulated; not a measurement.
{"formula": "CaMnBi2", "space_group": "P4/nmm", "property": "dilute substitutional solute", "of": {"solute": "Si"}, "method": {"name": "r²SCAN+rVV10 supercell, relaxed in a fixed cell and corrected for its strain", "program": "dft", "known_error": "In pure non-magnetic metals, plain r²SCAN missed 22 measured heats of solution by 0.13 eV on average and up to 0.5, 32 changes of volume by 0.6 Å³ and up to 3.8, with transition metals' the worst, and 18 bindings with a vacancy by 0.07 eV and up to 0.2, and all three heats at saturation were 0.3 to 0.7 eV too high; no compound was checked; no magnet was checked in this functional."}, "notes": ["One atom of Si took the place of one of Bi or Mn or Ca in an antiferromagnetic supercell of 48 atoms that repeats every 10.0 Å, and the atoms were relaxed in the fixed cell. Each of four unlike sites was calculated.", "An element's sites are numbered in the order in which the structure lists them.", "The values leave out spin–orbit coupling.", "The remaining notes are on the crystal's structure and ground state.", "r²SCAN+rVV10 can give a metal moments that are too large, or that the real one lacks, and can choose the wrong order."], "values": {"replaces": "Bi", "site": ["Bi", "2c", 0.25, 0.25, 0.8404], "heat_of_solution_from_its_element_eV": 0.44, "chemical_potential_of_the_replaced_atom_for_that_heat_from_its_element_eV": -0.12, "heat_of_solution_at_saturation_eV": 1.37, "change_of_volume_Å3_per_solute_atom": -12.4}, "structure": {"origin_choice": 2, "cell": {"a": 4.472, "c": 11.052}, "sites": [["Ca", "2c", 0.25, 0.25, 0.2696], ["Mn", "2a", 0.75, 0.25, 0], ["Bi", "2b", 0.75, 0.25, 0.5], ["Bi", "2c", 0.25, 0.25, 0.8404]], "relaxed_in": "r²SCAN+rVV10", "starting_structure": "a measured one from the Crystallography Open Database"}, "ground_state": {"method": "r²SCAN+rVV10", "program": "dft", "energy_above_hull_meV_per_atom": 0, "magnetic_order": "antiferromagnetic"}, "notes_on_the_results": {"notes": ["Its heat of solution on Bi2 is 0.44 eV, counted from Si (space group Fd-3m). That is for the growth of the host that favours the solute most, with a chemical potential, counted from the element at 0 K, of −0.12 eV for Bi, in equilibrium with elemental Mn and solid Ca₂₁Mn₄Bi₁₈. The heat would be 0.96 eV on Bi1, 1.76 eV on Mn and 1.86 eV on Ca, in the growth that favours each. So those differences needn't be site preferences. The Si prefers the site of Bi2 to that of Mn by 1.46 eV where the host is grown poorest in Bi, the site of Bi2 to that of Mn by 1.19 eV where it is poorest in Mn, and the site of Bi2 to that of Mn by 1.24 eV where it is poorest in Ca. At saturation the heat on Bi2 is 1.37 eV, with chemical potentials, counted from the elements at 0 K, of −0.83 eV for Si and −0.02 eV for Bi, in equilibrium with solid CaBi₂ from the Materials Project, solid Ca₂₁Mn₄Bi₁₈ and solid Mn₅Si₃ from the Materials Project. The higher the heat at saturation, the less dissolves.", "With the Si on Bi2, relaxing moves the nearest atoms: 4 Mn by 0.17 Å inwards; 4 Ca by 0.19 Å inwards on average. The Si ends 0.24 Å off the site, and as nearest neighbours has 4 Mn at 2.54 Å and 4 Ca at 3.29 Å. By the cell's stress and the host's bulk modulus, each atom of Si would shrink the crystal by 12.4 Å³, or 45% of a mean atom's volume. For the fixed cell's strain, 0.01 eV has been taken off its energy there. The Si has next to no moment.", "On Bi1 the Si would change the volume by −14.1 Å³, and has 4 Bi at 2.82 to 3.16 Å and 4 Ca at 3.30 to 3.40 Å. On Mn it would change the volume by −2.0 Å³, and has 4 Mn at 2.61 to 3.52 Å, 4 Bi at 2.86 to 3.04 Å and 1 Ca at 3.48 Å. On Ca it would change the volume by +2.1 Å³, ends 0.75 Å off the site, and has 4 Bi at 2.91 to 2.94 Å.", "No site between the atoms was calculated. Each cell was relaxed again after the Si had been pushed 0.3 Å off its place, so that no symmetry could hold it. That lowered the cell's energy by 0.03 eV for the lone Si on Bi2, 0.06 eV for the lone Si on Bi1 and 0.03 eV for the lone Si on Mn, and the results above are for those forms. A lower form may still have been missed. Zero-point motion and the entropy of vibrations are left out.", "The remaining notes are on the crystal's structure and ground state.", "Spin–orbit coupling takes the ground state's density of states at the Fermi level from 0.23 to 0.31 per eV per atom."]}, "run_times": {"this_property": ["Choice of a supercell: 2 s on 16 vCPUs (Intel Xeon).", "r²SCAN+rVV10 single point, 15 runs (spin-polarised): from 1.9 min (8 atoms, 720 k-points) to 24 min (48 atoms, 120 k-points) on 16 vCPUs (Intel Xeon), summing to 3.2 h.", "r²SCAN+rVV10 relaxation in a fixed cell, 15 runs (48 atoms, 12 k-points, spin-polarised): from 1.7 min (5 steps) to 8.8 min (8 steps) on 16 vCPUs (Intel Xeon), summing to 71 min.", "Together these used 70 vCPU-hours.", "Its runs, timed or not, include those on the perfect crystal, but not any shared ones behind its elements' energies and its competing phases."]}}